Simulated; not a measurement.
{"formula": "Rb3K3NiBr8", "space_group": "R-3m", "property": "band gap", "method": {"name": "HSE06, without phonons or spin–orbit coupling", "program": "dft", "known_error": "In our tests on 44 magnetic insulators of 3d metals, HSE06 missed the measured gap, mostly an edge of absorption, by 0.7 eV on average, and was usually too wide."}, "notes": ["The least direct gap is taken within one spin.", "Excitations within a partly filled d shell can absorb light far below this gap.", "Coordinates of k are in the reciprocal axes of the conventional cell.", "The remaining notes are on the crystal's structure and ground state.", "r²SCAN+U+rVV10 can choose the wrong magnetic order, or give one to a crystal that really has none."], "caution": "The crystal's structure or ground state is in some doubt; see the notes after the results.", "structure": {"cell": {"a": 9.168, "c": 23.281}, "sites": [["Rb", "9d", 0.5, 0, 0.5], ["K", "9e", 0.5, 0, 0], ["Ni", "3a", 0, 0, 0], ["Br", "6c", 0, 0, 0.2547], ["Br", "18h", 0.136, 0.864, 0.0647]], "relaxed_in": "r²SCAN+U+rVV10 (U = 2.4 eV on Ni)", "starting_structure": "a calculated one from the Alexandria database"}, "values": {"band_gap_eV": 3.95, "gap_type": "between opposite spins", "valence_top_at": "zone-boundary point k = (0, 0.5, 1)", "conduction_bottom_at": "zone-boundary point k = (0, 0.5, 1)", "least_direct_gap_eV": 4.13, "least_direct_gap_at": "zone-boundary point k = (0, 0.5, 1)", "sizes_of_the_largest_moments_within_atomic_spheres_μB": {"Ni": 1.69}}, "ground_state": {"method": "r²SCAN+U+rVV10", "program": "dft", "energy_above_hull_meV_per_atom": 52, "band_gap_eV": 3.05, "magnetic_order": "ferromagnetic", "kind_of_order_is_decided_in_this_method": false}, "notes_on_the_results": {"notes": ["The valence top is in the majority spin, and the conduction bottom in the other.", "The remaining notes are on the crystal's structure and ground state.", "The magnetic order is undecided, since the lowest states are too close to rank with confidence. The spins lie 9.2 Å or more apart and hardly couple, so they would be paramagnetic at all but the lowest temperatures."]}, "run_times": {"this_property": ["HSE06 single point (15 atoms, 2×2×2 k-mesh, spin-polarised): 8 s on 16 vCPUs (AMD EPYC)."]}}